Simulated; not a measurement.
{"formula": "SrTa2V2O11", "space_group": "Cm", "property": "Seebeck coefficient against doping and temperature", "of": {"carriers": "holes"}, "method": {"name": "Boltzmann equation at a constant relaxation time, on r²SCAN's bands with spin–orbit coupling", "program": "The DFT code and BoltzTraP2 26.3.1", "known_error": "In our only tests with gaps over 1 eV in r²SCAN, on three oxides and TiCoSb, whose gaps reach 2.2 eV, it fell short of all 14 measured coefficients, typically by a third. Our checks add no k-points between the lines that a note describes, so a value can occasionally be off by several times what they show, above all where many bands cross near an edge, as in a supercell."}, "notes": ["Each mass is that of one parabolic band with as many holes and the same conductivity or Seebeck coefficient.", "While one sign of carrier conducts, the coefficient depends on how the relaxation time changes with energy, and not on its length. The second set of values has scattering in proportion to the density of states, which in doped crystals missed measurements by more, nearly always falling short, and sometimes had the wrong sign.", "Doping only moves the Fermi level in the static crystal's bands, which is crude at 10²¹ per cm³. Phonon drag and polarons are left out, and whether the crystal can be so doped or so heated isn't calculated.", "The remaining notes are on the crystal's structure and ground state.", "In our tests on thirteen oxides of pentavalent V, the gap in r²SCAN was from 13% narrower than the measured one to 30% wider, and more often wider."], "caution": "Some of these results are doubtful; see the notes after them.", "values": {"net_doping_per_cm3": [1e+18, 1e+19, 1e+20, 1e+21], "seebeck_coefficient_microvolt_per_K": {"300 K": [670, 472, 277, 115], "600 K": [771, 573, 376, 190], "900 K": [824, 626, 428, 236]}, "seebeck_coefficient_with_scattering_by_density_of_states_microvolt_per_K": {"300 K": [620, 422, 224, 52], "600 K": [706, 508, 311, 128], "900 K": [767, 569, 372, 184]}, "seebeck_coefficient_by_axis_microvolt_per_K": {"best conducting": {"300 K": [682, 484, 289, 116], "600 K": [765, 566, 369, 177], "900 K": [809, 611, 413, 218]}, "second": {"300 K": [640, 441, 245, 97], "600 K": [778, 580, 384, 217], "900 K": [850, 652, 455, 267]}, "third": {"300 K": [770, 573, 383, 199], "600 K": [845, 646, 447, 244], "900 K": [876, 677, 479, 278]}}, "conductivity_over_relaxation_time_1e18_per_ohm_m_s": {"300 K": [0.0087, 0.087, 0.86, 7.4], "600 K": [0.0067, 0.067, 0.66, 6.0], "900 K": [0.0055, 0.055, 0.54, 5.1]}, "conductivity_over_relaxation_time_by_axis_1e18_per_ohm_m_s": {"best conducting": {"300 K": [0.018, 0.18, 1.8, 17], "600 K": [0.014, 0.14, 1.4, 13], "900 K": [0.011, 0.11, 1.1, 9.9]}, "second": {"300 K": [0.0081, 0.081, 0.77, 4.8], "600 K": [0.0054, 0.054, 0.53, 4.7], "900 K": [0.0048, 0.048, 0.48, 4.6]}, "third": {"300 K": [0.00041, 0.0041, 0.043, 0.67], "600 K": [0.00068, 0.0068, 0.069, 0.77], "900 K": [0.00074, 0.0074, 0.074, 0.76]}}, "fermi_level_below_the_valence_band_top_eV": {"300 K": [-0.14, -0.08, -0.02, 0.07], "600 K": [-0.34, -0.22, -0.1, 0.03], "900 K": [-0.57, -0.39, -0.21, -0.02]}, "conductivity_mass_in_electron_masses": {"300 K": [3.2, 3.2, 3.3, 3.8], "600 K": [4.2, 4.2, 4.3, 4.7], "900 K": [5.2, 5.2, 5.2, 5.5]}, "seebeck_mass_in_electron_masses": {"300 K": [3.9, 3.9, 3.9, 4.3], "600 K": [4.3, 4.3, 4.3, 4.4], "900 K": [4.3, 4.3, 4.3, 4.3]}, "highest_power_factor_over_relaxation_time_1e10_W_per_m_K2_s": {"300 K": 10, "600 K": 22, "900 K": 28}, "doping_at_that_power_factor_per_cm3": {"300 K": 7e+20, "600 K": 1e+21, "900 K": 1e+21}, "seebeck_coefficient_at_that_power_factor_microvolt_per_K": {"300 K": 135, "600 K": 190, "900 K": 236}, "gap_of_these_bands_eV": 3.1}, "structure": {"cell": {"a": 9.527, "b": 5.549, "c": 9.514, "beta": 109.22}, "sites": [["Sr", "2a", 0, 0, 0], ["Ta", "2a", 0.0859, 0, 0.3893], ["Ta", "2a", 0.8267, 0, 0.6119], ["V", "2a", 0.3656, 0, 0.1852], ["V", "2a", 0.5732, 0, 0.8155], ["O", "2a", 0.2314, 0, 0.2703], ["O", "2a", 0.2725, 0, 1.0067], ["O", "2a", 0.5995, 0, -0.0059], ["O", "2a", 0.746, 0, 0.7883], ["O", "2a", 0.9286, 0, 0.4703], ["O", "4b", 0.1931, 0.2504, 0.5156], ["O", "4b", 0.4743, 0.2596, 0.2268], ["O", "4b", 0.4739, 0.2594, 0.7453]], "relaxed_in": "r²SCAN", "starting_structure": "a calculated one from the Open Quantum Materials Database"}, "ground_state": {"method": "r²SCAN", "program": "dft", "energy_above_hull_meV_per_atom": 0, "magnetic_order": "none"}, "notes_on_the_results": {"notes": ["The bands have a gap of 3.10 eV, against a gap of 3.17 eV without spin–orbit coupling.", "Within 0.3 eV of their top, the valence bands have maxima at Γ (one valley), at the zone-boundary point k = (0.5, 0.5, −0.5) (2 valleys, 0.12 eV lower), at the zone-boundary point k = (0, 0, 0.5) (one valley, 0.15 eV lower), at Γ (one valley, 0.20 eV lower) and further off at other points. Here k is in the reciprocal axes of the conventional cell. Valleys with a barrier of under 15 meV between them count as one. Where two bands cross, the interpolation can make the crossing look like a valley.", "The sums count the calculated bands' states within 1.2 eV of the band edges, with BoltzTraP2's limit on the Fermi function's argument (fd._FD_XMAX) set to 60. For the second set, our script finds the mean squared velocity at each energy in bins of 0.005 meV, on up to eight randomly shifted k-meshes.", "BoltzTraP2 interpolated the bands from 349 k-points that symmetry leaves distinct, and misses further points near the edges by about 1 meV. The crystal's lattice planes lie up to 9.0 Å apart, so each k-point near a band edge was put on a line of 12 across the zone, at right angles to those planes. As a check, the sums were repeated with lines of half as many, and with a Fourier series that is smoother from one line to the next, each time with other random shifts. That changes the given tables of Seebeck coefficients and conductivities by 2% or less, with a coefficient's size taken as at least 86 μV/K and at most 500.", "The values without an axis are for grains of all orientations side by side. In so low a symmetry the axes are the conductivity's principal ones, which are found anew at each doping and temperature. It can conduct under 5% as well along the third as it does at best, so the coefficient there is of little use.", "The highest power factor is sought among the dopings of 10¹⁷ to 10²¹ per cm³ that give the coefficient the carriers' own sign, and leave the Fermi level within 0.5 eV of the gap. At 600 and 900 K it is still rising at one of those limits."]}, "run_times": {"this_property": ["r²SCAN+SOC single point with band energies, 4 runs (16 atoms, 32 k-points): from 41 s (bands at 62 k-points) to 2.1 min (bands at 130 k-points) on 16 vCPUs, summing to 4.8 min.", "BoltzTraP2, band interpolation and Boltzmann transport, 3 runs (16 atoms, 30 bands): from 31 s (349 irreducible k-points) to 41 s (178 irreducible k-points) on 4 vCPUs (AMD EPYC), summing to 1.8 min.", "BoltzTraP2, band interpolation and search for valleys (16 atoms, 30 bands, 95 irreducible k-points): 3 s on 4 vCPUs (AMD EPYC).", "Together these used 85 vCPU-minutes."]}}